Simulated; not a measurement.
{"fragment": "SiH2Cl2", "formula": "SiH2Cl2", "covered_by": "PF3*, 2 in the cell, or 1.8 a nm²", "face": "CoSi₂(111)", "about": "Part of a network of reactions for the thermal atomic layer deposition of CoSi2 on itself. The slab was cut from the crystal at rev-vdW-DF2's lattice (a = 5.349 Å), and is 10.7 Å thick, with its lowest 50% of atoms held and Si outermost. In rev-vdW-DF2 it had the lowest surface energy of 18 endings of 9 low-index faces that aren't polar, each in its smallest cell, at chemical potentials midway between those of the film's equilibria with its two neighbouring solids. In rev-vdW-DF2's tests of this slab with Cl, CO and an adatom, a finer k-mesh than the energies' moved an energy of adsorption by up to 0.02 eV (1.6%), a wider cell (where the site was the same) by 0.01 eV (1.2%), and more held layers by 0.09 eV (7.5%), where the percentages are of those energies' mean size.", "method": "Plane-wave PAW DFT in our DFT code. rev-vdW-DF2 made the structures and vibrations, from starts that learned potentials proposed, and r²SCAN+rVV10, optB88-vdW and RPBE are single points on those structures. optB88-vdW is close kin to rev-vdW-DF2, so their agreement shows little. RPBE has no dispersion, so it binds large fragments too weakly, to the slab and to each other. A star marks what is adsorbed. Energies are electronic, with no zero-point energy unless they say so. PET-MAD ran with D3 dispersion. The slab is Co36Si72, with its lowest 54 atoms held, in a cell of 1.12 nm² by 30 Å, with a dipole correction. Its k-mesh is 2×2 shifted for structures and 3×3 shifted for energies, which are extrapolated from a Gaussian smearing of 0.2 eV. Each energy had a search for lower electronic states. rev-vdW-DF2's also tested for a magnet, and the other methods have spin only where it found one. In a bond or a structure the slab's atoms are marked (s) and the layer's (l), and z is from the slab's highest atom under the layer alone. Atoms count as bonded within 1.22 times the sum of their covalent radii plus 0.1 Å, and hollows of different stacking aren't told apart. Wavenumbers are with the slab held still, so by the reduced mass the stretch of a bond to one of its atoms is too low, by up to about half where that atom is much the lighter. The layer is held still too, so the stretch of a heavy atom's bond to one of its light atoms can be several times too low. The layer's copies are spectators, and whatever the equation names is added to them. Every structure has that same count, which stay whole on the slab but are arranged anew, and its energy is taken against the layer alone, as its own search arranged it, which needn't be the lowest way. What is added can squeeze the spectators into the rest of a small cell, which can cost more than on a wide face at this coverage. Only a metal atom that is added, bare or in a complex, may bond to spectators, and not if one of its ligands is their like. Any other bond to one counts as another species, and so as another step. Whether such a layer would form, or last at a process's temperature, isn't tested here.", "the_layer_alone_in_rev-vdW-DF2": {"copies_by_their_bonds": {"P to 1 Co": 2}}, "known_errors": ["Against 9 binding energies of H, O and small molecules on Ru, Rh and Ir, derived from measurements, the mean absolute error was 0.33 eV (29% of the mean size) in rev-vdW-DF2, 0.49 (43%) in r²SCAN+rVV10, 0.33 (29%) in optB88-vdW and 0.29 (25%) in RPBE. In rev-vdW-DF2, all of them were too strong. RPBE's error is mostly that of NH₃ and two alkanes, which it binds too weakly or not at all. In rev-vdW-DF2, 7 differences between them of over 0.2 eV (0.61 on average) were 25% off, and 100% had the right sign. So rev-vdW-DF2 missed our pass mark (0.2 eV and 25%, with differences under 50% off and 85% right in sign). Trends between faces are barely tested. No measured case had a halogen, a precursor or a large ligand, or was on Mo or a compound.", "That check is of clean faces. Among spectators only two values were checked, water's binding among O on Ru and CO's barrier to burning among O on Rh (with 0.44 of a layer, against the measured 0.5), and the mean absolute error was 0.18 eV (20% of the mean size) in rev-vdW-DF2, 0.33 (37%) in r²SCAN+rVV10, 0.18 (21%) in optB88-vdW and 0.27 (30%) in RPBE. These are too few for a pass.", "A lower arrangement may exist. A fragment that is no step's reactant has seldom had such a start.", "Of 161 random states and tops on covered faces, a search twice as long from another seed found one lower by over 0.1 eV for 29 (18%), by 1.12 eV at most, and only a higher one for 25. It found one for 1 of the 2 that had none.", "In 14 random cases with no spin in the narrower cells, VASP's r²SCAN+rVV10 gave the saddles' heights over their two ends within 0.008 eV of this program's on average (1.0% of their mean size), and 0.04 eV at worst."], "search": "The learned potential PET-MAD relaxed 56 starts, and then 32 changes to the lowest. The starts brought the free molecule down onto the layer or into a hole in it, or took its poses from the clean face, so a lower form may lie behind a barrier. Another learned potential relaxed the lowest again. DFT relaxed 5 of the proposed structures.", "reaction": "SiH2Cl2(g) → SiH2Cl2*", "its_energy_eV": {"covered": {"rev-vdW-DF2": -0.43, "r²SCAN+rVV10": -0.43, "optB88-vdW": -0.55, "RPBE": 0.19, "range": "0.74 eV, 185% of their mean size (0.12 eV without RPBE)", "signs": "differ, but only by RPBE's"}, "clean": {"rev-vdW-DF2": -0.35, "r²SCAN+rVV10": -0.36, "optB88-vdW": -0.44, "RPBE": 0.18}}, "rise_from_the_clean_face_eV": {"rev-vdW-DF2": -0.07, "r²SCAN+rVV10": -0.07, "optB88-vdW": -0.1, "RPBE": 0.01, "range": "0.11 eV, of values near zero (0.03 eV without RPBE)", "signs": "too near zero to tell"}, "in_rev-vdW-DF2": {"bonded": "it lies clear of the slab", "bonded_on_the_clean_face": "no bond to the slab", "bonds_to_the_slab_Å": "none, and the nearest contact is 3.29 Å", "own_bonds_Å": {"Cl1–Si2": 2.06, "Si2–H3": 1.49, "Si2–H4": 1.48, "Si2–Cl5": 2.06}, "bader_charge_e": -0.03, "bader_charges_e": {"Cl1": -0.75, "Si2": 2.74, "H3": -0.64, "H4": -0.63, "Cl5": -0.75}, "work_function_eV": {"the_layer_alone": 5.28, "with_it": 5.09}, "wavenumbers_cm-1": "10 16 21 46 49 87 176 494 545 566 680 828 912 2179 2214", "to_the_nearest_spectators_Å": ["Cl5–F(l) 4.24", "Cl5–F(l) 4.26"], "structure_Å": "Cl1 0.00 0.00 3.26; Si2 1.83 -0.90 3.58; H3 2.81 -0.33 2.62; H4 2.20 -0.69 5.00; Cl5 1.68 -2.93 3.25; F(l) 2.52 -7.03 2.59; F(l) 5.80 -3.76 2.59"}, "run_times": ["a search for a fragment's layers with the learned potential PET-MAD (144 atoms): 6,274 s on 16 vCPUs (AMD EPYC).", "anneals by molecular dynamics, and relaxations with a learned potential, and not DFT (116 atoms): 152 s on one shared H100.", "relaxations with a learned potential, and not DFT, 2 runs (116 to 121 atoms): 1 to 2 s each on one shared H100.", "rev-vdW-DF2 relaxation of a slab in our DFT code, 8 runs (116 to 121 atoms): 50 to 536 s each on 16 vCPUs (AMD EPYC, Intel Xeon).", "rev-vdW-DF2 single point on a slab in our DFT code, with a search for lower electronic states, 4 runs (116 to 121 atoms): 32 to 683 s each on 16 vCPUs (AMD EPYC, Intel Xeon).", "a search for a fragment's poses with the learned potential PET-MAD (113 atoms): 356 s on 16 vCPUs (AMD EPYC).", "a search for a fragment's poses among spectators with the learned potential PET-MAD (121 atoms): 364 s on 16 vCPUs (AMD EPYC).", "r²SCAN+rVV10 single point on a slab in our DFT code, with a search for lower electronic states, 2 runs (116 to 121 atoms): 232 to 388 s each on 16 vCPUs (AMD EPYC).", "optB88-vdW single point on a slab in our DFT code, with a search for lower electronic states, 2 runs (116 to 121 atoms): 61 to 74 s each on 16 vCPUs (AMD EPYC).", "RPBE single point on a slab in our DFT code, with a search for lower electronic states, 2 runs (116 to 121 atoms): 41 to 74 s each on 16 vCPUs (AMD EPYC).", "rev-vdW-DF2 force constants of an adsorbate by finite differences in our DFT code (121 atoms): 559 s on 16 vCPUs (AMD EPYC)."]}